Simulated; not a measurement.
{"formula": "Sc3Ga5O12", "space_group": "Ia-3d", "property": "point defect", "of": {"defect": "interstitial Ga"}, "method": {"name": "HSE06 supercell at one k-point, with the atoms held where r²SCAN left them after a search in PBEsol, and corrected for its size", "program": "VASP 6.6.1, with our DFT code for the band gap and the permittivities, and pydefect 0.10.1 for the correction"}, "notes": ["Charges from +3 to +1 were calculated, in a supercell of 80 atoms whose images lie 10.3 Å apart. There, at one mean-value k-point, away from Γ, VASP relaxed nine defect structures with PBEsol, and then, with r²SCAN, the best at each charge that the defect held. A relaxation stops, often at its first step in the second functional, once it is predicted to gain under 4 meV more in the first or 8 meV in the second, and that gain is counted. One that runs out of steps may have up to 50 meV left. The size correction (after Kumagai and Oba) uses a static permittivity of 21.", "Only its likeliest places were calculated, so a lower one may have been missed. Only the nearest neighbours are listed, so longer bonds may be left out.", "The remaining notes are on the crystal's structure and ground state.", "The gap in r²SCAN is typically 20 to 30% too narrow, by our tests."], "caution": "Some of these results are doubtful; see the notes after them.", "structure": {"cell": {"a": 11.95}, "sites": [["Sc", "24c", 0.125, 0, 0.25], ["Ga", "16a", 0, 0, 0], ["Ga", "24d", 0.375, 0, 0.25], ["O", "96h", 0.0242, 0.0596, 0.6519]], "relaxed_in": "r²SCAN", "starting_structure": "a calculated one from the Alexandria database"}, "values": {"host_band_gap_eV": 5.45, "stable_charges": null, "transition_levels": [{"charges": "+3/+1", "above_valence_band_eV": 3.99, "below_conduction_band_eV": 1.46}, {"charges": "+1/0", "above_valence_band_eV": null, "below_conduction_band_eV": null}]}, "ground_state": {"method": "r²SCAN", "program": "our DFT code", "energy_above_hull_meV_per_atom": 51, "magnetic_order": "none"}, "notes_on_the_results": {"notes": ["VASP then ran HSE06 on four of the defect's structures and on the perfect cell, with the atoms held. Those are the states that were stable in r²SCAN or might become so, and the hybrid hasn't tested any other charge. The valence-band top is the perfect cell's highest level, moved by r²SCAN's step from its k-point to the true top, and the gap of 5.4 eV is HSE06's by our DFT code.", "The study in r²SCAN has these doubts. No charge more negative than +1 was calculated. The defect may rearrange again to take more carriers, so which of those are stable isn't known. The hybrid ran only on its structures, so a level beside a charge of 0 isn't settled here either.", "As the Fermi level rises through the gap, the defect's charge seems to go from +3 to +1, then 0. (+3/+1) lies 3.99 eV above the valence-band top and 1.46 eV below the conduction-band bottom. It takes more than one electron at once (negative U), and there the charge +2 lies 0.45 eV higher. (+1/0) isn't settled: at a charge of 0, its electron might trap itself in so polar a crystal, and no distortion that would trap it was calculated. It isn't known whether the defect can turn negative.", "Counting from the valence-band top, the study from r²SCAN's energies, in the same gap, has (+3/+1) at 3.89 eV; (+1/0) not settled. Not all of that study's levels are settled.", "At a charge of +3, it has 6 O at 1.90 to 2.12 Å, and 2 O atoms have moved 0.6 to 0.8 Å off their sites. At a charge of +1, it has 3 O at 1.90 to 2.18 Å, and one Ga atom has moved 0.9 Å away from it.", "HSE06 often makes so wide a gap too narrow, by a few tenths of an eV or, in the widest, by over 2 eV, so levels may lie further from one edge or both than is given, and one just inside the true gap may be missed."], "on_the_method": {"known_error": "This sort of defect wasn't checked systematically, but donors' levels deeper than 0.1 eV were 0.3 eV from measured ones on average, and anion vacancies' 0.5 eV."}}, "run_times": {"this_property": ["Our DFT code, r²SCAN single point (80 atoms, 3×3×3 k-mesh): 19 s on 4 vCPUs (Intel Xeon 6975P-C).", "Our DFT code, HSE06 single point (80 atoms, 2×2×2 k-mesh): 4.2 min on 16 vCPUs (Intel Xeon).", "Our DFT code, r²SCAN single point with band energies (80 atoms, 3×3×3 k-mesh, bands at 4 k-points): 25 s on 4 vCPUs (Intel Xeon 6975P-C).", "Our DFT code, r²SCAN DFPT Γ-point phonons, permittivity and Born charges with their ground state (80 atoms, 3×3×3 k-mesh, further k-points of its own for the field's response): 11 s on one H100 GPU.", "pydefect, finite-size charge corrections, 22 runs: 1 to 3 s each on 4 vCPUs, summing to 51 s.", "Its runs, timed or not, include those on the perfect crystal, and the semilocal search for the defect's structures."]}}